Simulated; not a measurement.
{"formula": "BaAl2Si2", "space_group": "Cmcm", "property": "relaxed structure and formation energy", "method": {"name": "r²SCAN", "program": "dft", "known_error": "On alloys and other crystals with few anions or none in our tests, it missed measured formation enthalpies by 0.05 eV per atom and volumes by 1.5% on average. Its competing phases and elements may have used one too. Put on one zero, their energies agreed within 0.13 meV per atom in nine of ten, but about one magnetic run in fifty ended in another state."}, "notes": ["A learned potential took the relaxation's first steps, and DFT finished it. No distortion of lower symmetry was looked for, except any that an order of spins or orbitals brings, so the crystal may be unstable against one.", "The hull is built from a list of measured and predicted phases of these elements, in the same method. Most of those were relaxed by a learned potential and then loosely by DFT, which in a few left the potential's cell as it was.", "The states at the Fermi level are averaged over about 0.1 eV.", "The formation energy is relative to bcc Ba, fcc Al and diamond Si.", "A real form can lie above another if it is made at high pressure or temperature. DFT can also misrank two forms, as r²SCAN puts rutile above anatase, and hcp Co above bcc."], "values": {"formation_energy_eV_per_atom": -0.305, "energy_above_hull_meV_per_atom": 64, "cohesive_energy_eV_per_atom": 4.02, "band_gap_eV": 0.0, "states_at_fermi_level_per_eV_per_atom": 0.15, "unenhanced_sommerfeld_coefficient_mJ_per_K2_per_mol_of_atoms": 0.36, "density_g_per_cm3": 3.43, "volume_Å3_per_atom": 23.96, "magnetic_order": "none", "dimensions_of_bonding": 3, "is_polar": false, "nearest_neighbours_Å": {"Si–Si": 2.4, "Al–Si": 2.54, "Ba–Si": 3.31}, "neighbours": {"Ba": "6 Si (2 at 3.31 and 4 at 3.38 Å) and 10 Al (4 at 3.65, 4 at 3.82 and 2 at 3.86 Å)", "Al": "3 Si (2 at 2.54 and 1 at 2.57 Å), 1 Al at 2.72 Å and 5 Ba (2 at 3.65, 2 at 3.82 and 1 at 3.86 Å) [2 more Al at 3.58 Å]", "Si": "1 Si at 2.40 Å, 3 Al (2 at 2.54 and 1 at 2.57 Å) and 3 Ba (1 at 3.31 and 2 at 3.38 Å)"}, "lowest_mixture_of_other_formulas": [{"formula": "BaAlSi", "space_group": "P-6m2", "share_of_atoms": 0.6, "formation_energy_eV_per_atom": -0.469, "structure_is_from": "the Materials Project"}, {"formula": "Al", "share_of_atoms": 0.2}, {"formula": "Si", "share_of_atoms": 0.2}], "energy_above_that_mixture_meV_per_atom": -24}, "measured": ["Measured on BaAl2Si2 (Pnma): volume 23.16 Å³/atom (298 K, diffraction).", "Measured on BaAl2Si2 (Pnma): volume 23.17 Å³/atom (90 K, diffraction)."], "structure": {"cell": {"a": 4.323, "b": 10.796, "c": 10.269}, "sites": [["Ba", "4c", 0, 0.0854, 0.25], ["Al", "8f", 0, 0.3783, 0.0338], ["Si", "8f", 0, 0.2005, 0.6331]], "relaxed_in": "r²SCAN", "before_relaxation": {"source": "a calculated one from the Materials Project", "space_group": "Cmcm", "cell": {"a": 4.354, "b": 10.852, "c": 10.222}, "sites": [["Ba", "4c", 0, 0.0858, 0.25], ["Al", "8f", 0, 0.3789, 0.0345], ["Si", "8f", 0, 0.2014, 0.6324]]}}, "notes_on_the_results": {"notes": ["The crystal lies 64 meV per atom above another structure of this formula, a measured one (COD 4308097) in space group Pnma. That structure has a formation energy of −0.369 eV per atom and 23.4 Å³ per atom, and is listed with 20 atoms in its primitive cell. On its own mesh of k-points, that structure's gap is zero in r²SCAN.", "The relaxed crystal is itself among the listed phases, one from the Materials Project, and the Materials Project or the COD lists a sample in its space group.", "No moments survive from a start with parallel spins.", "Its electrons could fill whole bands, but these overlap the next by at least 0.85 eV."]}, "run_times": {"relaxation_and_ground_state": ["r²SCAN single point, 4 runs (10 atoms): from 9 s (128 k-points, light settings) to 17 s (384 k-points) on 4 vCPUs (AMD EPYC), summing to 56 s.", "r²SCAN relaxation (10 atoms, 180 k-points, 5 steps): 8 s on 16 vCPUs (AMD EPYC).", "r²SCAN single point with band energies (10 atoms, 192 k-points, bands at 168 k-points): 10 s on 16 vCPUs (AMD EPYC).", "Together these used 8.5 vCPU-minutes."]}}